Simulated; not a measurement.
{"formula": "Er3CrS6", "space_group": "Pnnm", "property": "orbital make-up of the electronic states", "method": {"name": "r²SCAN, with Löwdin's projections of the states", "program": "our DFT code", "known_error": "In our tests on 61 crystals, our DFT code and VASP agreed within 0.05 eV on a centre and 1 point on a share nine times in ten, but another choice of orbitals often changes a share by 10 to 60% of itself, and typically moves a centre by 0.1 eV, or by 0.3 for an early metal's d and 0.7 for a metal's p."}, "notes": ["Our DFT code projects the states on free atoms' orbitals, made orthogonal by Löwdin's method, and our own script averages over energy, so counts and shares are approximate.", "A shell's centre is the mean energy of the middle 80% of its filled states, over all its element's atoms, and its marks are the means around their 10% and 90% points. Its count includes its share of the bonds, so a formally empty shell has one too.", "Energies are from the valence-band top, and states are counted down to −17 eV. A shell may have gaps between its marks, so its centre is a mean and needn't be a level. Weight in a distant band can pull a mark far out, and the centre too.", "The shares of the highest filled and the lowest empty state are means over any states that are degenerate with them. Those within 0.3 eV can differ, since a flatter band nearby can outweigh that state.", "The rest of the states lies in shells that aren't named, such as most elements' outer s, or in no orbital, as between the atoms. Most metals' empty p shells aren't projected on, so their neighbours' counts and shares take in part of that weight.", "The d shell of Er is wide enough to take in part of the neighbours' states, so its weight in the filled states can be too high.", "The remaining notes are on the crystal's structure and ground state.", "Er is calculated as trivalent, with its 4f electrons held in the core, so their moment and levels are left out. Its PAW file is pslibrary's, regenerated with an added f projector that was set by agreement with VASP.", "r²SCAN can choose the wrong magnetic order, or give one to a crystal that really has none."], "caution": "The crystal's structure or ground state is in some doubt; see the notes after the results.", "structure": {"cell": {"a": 13.188, "b": 15.859, "c": 3.729}, "sites": [["Er", "4g", 0.2441, 0.0993, 0], ["Er", "4g", 0.3175, 0.8526, 0], ["Er", "4g", 0.4518, 0.2785, 0], ["Cr", "2a", 0, 0, 0], ["Cr", "2c", 0, 0.5, 0], ["S", "4g", 0.1049, 0.2474, 0], ["S", "4g", 0.119, 0.8902, 0], ["S", "4g", 0.1815, 0.4799, 0], ["S", "4g", 0.1879, 0.7103, 0], ["S", "4g", 0.4162, 0.576, 0], ["S", "4g", 0.4792, 0.0984, 0]], "relaxed_in": "r²SCAN", "starting_structure": "a measured one from the Crystallography Open Database"}, "values": {"filled_shells": {"Er 5d": {"electrons_per_atom": 1.9, "centre_eV": null, "lower_mark_eV": null, "upper_mark_eV": -1.4}, "Cr 3d": {"electrons_per_atom": 4.7, "centre_eV": -2.16, "lower_mark_eV": -5.1, "upper_mark_eV": -0.7}, "S 3p": {"electrons_per_atom": 4.7, "centre_eV": -2.77, "lower_mark_eV": -4.7, "upper_mark_eV": -1.0}}, "shares_within_0.3_eV_of_the_valence_band_top_percent": {"S 3p": 85, "Cr 3d": 8, "Er 5d": 4, "the rest": 3}, "shares_within_0.3_eV_of_the_conduction_band_bottom_percent": {"Er 5d": 65, "Cr 3d": 19, "S 3p": 9, "the rest": 7}, "shares_of_the_highest_filled_state_percent": {"S 3p": 94, "Er 5d": 2, "the rest": 3}, "shares_of_the_lowest_empty_state_percent": {"Er 5d": 69, "Cr 3d": 16, "S 3p": 6, "the rest": 8}, "other_spins_edge_below_the_valence_band_top_eV": 0.02, "other_spins_edge_above_the_conduction_band_bottom_eV": 0.38, "top_and_bottom_have_opposite_spins": true}, "ground_state": {"method": "r²SCAN", "program": "our DFT code", "energy_above_hull_meV_per_atom": 8, "magnetic_order_without_4f_moments": "ferromagnetic", "kind_of_order_is_decided_in_this_method": false}, "notes_on_the_results": {"notes": ["Part of Er 5d lies far down, among the s bands, which pull its lower mark down to −12.4 eV, and can pull its centre too, which comes out at −4.22 eV, so neither is given as a value.", "The remaining notes are on the crystal's structure and ground state.", "The magnetic order is undecided, since the lowest states are too close to rank with confidence.", "The gap depends on the order: in r²SCAN and on the same k-points, another state, with opposed spins and no net moment, has a gap that is 0.09 eV wider.", "Without a U, the gap in r²SCAN of a compound with moments on an open d shell can be several times too narrow."]}, "run_times": {"this_property": ["Our DFT code, r²SCAN single point with density of states (40 atoms, 72 k-points, 300-point k-mesh for the density of states, spin-polarised): 7.4 min on 16 vCPUs (AMD EPYC)."]}}